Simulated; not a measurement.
{"formula": "SrAgPuCl6", "space_group": "P-31c", "property": "electric field gradients and quadrupole couplings", "method": {"name": "r²SCAN+U (U = 1 eV on Pu)", "program": "dft", "known_error": "In our tests on 74 crystals, none a known magnet or with a U, 83 quadrupole couplings lay typically 10% from the measured ones, but small ones can be far off, and in four salts with nearly degenerate d orbitals Fe's Mössbauer splittings were mostly 1.6 to 3 times too large."}, "notes": ["The gradients are for atoms at rest. Vzz is the tensor's principal value of largest size. A coupling is the size of eQVzz/h, for the isotope's tabulated quadrupole moment Q (Stone, IAEA, INDC(NDS)-0833, 2021).", "Spin–orbit coupling is left out, which can move the gradients at and beside Pu. In our tests it moved some heavy elements' by next to nothing, and Bi's in Bi₂Se₃ by over half.", "The remaining notes are on the crystal's structure and ground state.", "With spin–orbit coupling a gap in r²SCAN+U is usually too narrow, so it needn't be nearer the real one than the gap without.", "r²SCAN+U can choose the wrong magnetic order, or give one to a crystal that really has none."], "caution": "Some of these results are doubtful; see the notes after them.", "values": {"sites": {"Ag": {"Vzz_1e21_V_per_m2": 1.23, "asymmetry": 0.6}, "Sr": {"Vzz_1e21_V_per_m2": 2.91, "asymmetry": 0.03, "isotope": "87Sr", "quadrupole_coupling_size_MHz": 21.5, "highest_NQR_line_MHz": 3.58}, "Pu": {"Vzz_1e21_V_per_m2": null}, "Cl": {"Vzz_1e21_V_per_m2": -5.46, "asymmetry": 0.9, "isotope": "35Cl", "quadrupole_coupling_size_MHz": 10.8, "highest_NQR_line_MHz": 6.07}}}, "structure": {"cell": {"a": 7.199, "c": 11.731}, "sites": [["Ag", "2b", 0, 0, 0], ["Sr", "2c", "1/3", "2/3", 0.25], ["Pu", "2d", "2/3", "1/3", 0.25], ["Cl", "12i", 0.017, 0.3428, 0.6239]], "relaxed_in": "r²SCAN+U (U = 1 eV on Pu)", "starting_structure": "a calculated one from the Alexandria database"}, "ground_state": {"method": "r²SCAN+U", "program": "dft", "energy_above_hull_meV_per_atom": 67, "magnetic_order": "ferromagnetic", "kind_of_order_is_decided_in_this_method": false}, "notes_on_the_results": {"notes": ["In 10²¹ V/m², Vzz comes out as +14.9 (asymmetry 0.16) at Pu. That isn't given as a value, since the f shell may be partly filled, and this calculation can't be relied on for which of its orbitals are filled.", "By Löwdin's projections, Cl's p orbital along the axis of Vzz holds 1.87 electrons, and the two across it 1.79 each on average. These counts move charge from anions to cations, so they compare only between sites with like neighbours, and to about 0.03 electron. In our tests an imbalance of under 0.2 electron followed the gradient poorly.", "The gradients are those of the magnetic state, whose order, uneven filling of the orbitals or slight distortion can give a site a gradient or an asymmetry that the structure's symmetry forbids. Where it makes a site's atoms differ, the largest is given. Vzz runs from −5.46 to +5.25 at Cl. An NQR line leaves out the hyperfine field of that order, which would split it.", "Where the asymmetry is near 1, Vzz's sign and axis say little.", "The remaining notes are on the crystal's structure and ground state.", "The ground state's moments on plutonium are the spins alone, without the orbital moments that spin–orbit coupling brings. The real moments on plutonium, and their order, may be quite different, or they may vanish.", "The magnetic order is undecided, since the lowest states are too close to rank with confidence. The spins lie 7.2 Å or more apart and hardly couple, so they would be paramagnetic at all but the lowest temperatures.", "An order of the f orbitals strains the crystal by up to 0.7% and shifts atoms by up to 0.02 Å, which is averaged out in the structure that is given.", "The electrons with a U may settle in several states, and this is the lowest that a search found in this cell."]}, "run_times": {"this_property": ["r²SCAN+U single point with electric field gradients (18 atoms, 81 k-points, spin-polarised): 1.8 min on 16 vCPUs (Intel Xeon).", "r²SCAN+U single point (18 atoms, 81 k-points, spin-polarised): 6.0 min on 16 vCPUs (Intel Xeon).", "Together these used 2.1 vCPU-hours."]}}